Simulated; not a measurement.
{"material": "amorphous Al₀.₈La₀.₂O₁.₂₉N₀.₁₄ on GaN", "family": "amorphous insulators on GaN and silicon carbide", "design": {"channel": "GaN", "host": "Al", "guest": "La", "share": 0.2, "nitrogen": 0.1}, "what": "one cell of amorphous Al₀.₈La₀.₂O₁.₂₉N₀.₁₄", "formula": "Al39La10N7O63", "method": "Quenched from the melt with the learned potential PET-MAD, which also gave the vibrations, and relaxed with its cell in r²SCAN (our DFT code). The gap with vibrations is from one snapshot, so its difference from the gap at rest is noisy. A gap is at Γ. It passes over one filled level for every 20 anions, and up to as many empty ones that are spread over fewer than ten atoms. The optical permittivity is from r²SCAN in VASP.", "check_against_measurements": {"summary": "Barriers for holes were compared with 18 photoemission values from three groups, mostly of simple oxides on GaN. A change of insulator within one group's values was 0.63 eV off, against 1.03 eV for predicting no change, but among the metal oxides alone it was hardly better than predicting no change. Barriers for electrons failed the same check (1.6 eV off, no better than no change), and oxynitrides, the interface's own dipole and the other properties are unchecked.", "properties": {"barrier for holes": {"bar": "missed, with an error in a change of 0.63 eV, where 0.5 was allowed and predicting no change gives 1.03", "least_change_taken_as_resolved": "0.65 eV"}}, "failed": {"barrier for electrons": "an error in a change of 1.63 eV, against a bar of 0.50 and 1.60 for predicting no change"}}, "known_limit": "Against 12 measured cases on GaN and SiC, ten of this method's conduction edges were within about 0.8 eV, as often high as low. MgO's was about 3 eV too low, and that of an oxide of Al and Ti 1.5 eV too high. So a change in the barrier for electrons between insulators was no better than predicting none.", "caveats": ["By our own rule, a cell is partly crystallised if its cations' strongest Bragg peak is over half a perfect crystal's. Glassy ones have 0.15 to 0.4 of it, and some lie between.", "The hybrid's gaps of these glasses can miss those of real films by about 2 eV either way. Silica's is 9.9 eV against a measured 8.9 (Afanas'ev and Stesmans, 2000), and MgO's barriers on GaN are 2.3 eV for holes and 0.1 for electrons, against a measured 1.2 and 2.8 (Supardan and colleagues, 2019)."], "quench_ps": 14.1, "partly_crystallised": false, "gap_ev": {"r2scan": 4.056, "hse06": 4.998, "dielectric_dependent_pbe0": 6.287, "dielectric_dependent_pbe0_with_vibrations": 5.988}, "cations": {"Al": {"anions_around": 4.154, "median_bond_angstrom": 1.799}, "La": {"anions_around": 7.2, "median_bond_angstrom": 2.549}}, "largest_force_left_ev_angstrom": 0.049, "structure_from_learned_potential": {"lattice_angstrom": [[11.537, 0.0, 0.0], [0.0, 11.537, 0.0], [0.0, 0.0, 11.537]], "sites_fractional": [["Al", 0.7443, 0.4858, 0.5012], ["N", 0.0161, 0.063, 0.4484], ["Al", 0.8801, 0.1447, 0.4658], ["O", 0.4324, 0.3648, 0.719], ["O", 0.8835, 0.803, 0.808], ["O", 0.8297, 0.5795, 0.7354], ["O", 0.6235, 0.2001, 0.7297], ["Al", 0.6514, 0.8676, 0.455], ["O", 0.6169, 0.5041, 0.1027], ["Al", 0.6761, 0.1059, 0.8446], ["O", 0.6863, 0.4511, 0.8789], ["La", 0.0857, 0.3195, 0.94], ["O", 0.3627, 0.5161, 0.1783], ["N", 0.1705, 0.5962, 0.0195], ["Al", 0.47, 0.4329, 0.1041], ["O", 0.3504, 0.7448, 0.8534], ["O", 0.3968, 0.1436, 0.8349], ["O", 0.7919, 0.0397, 0.3956], ["O", 0.2325, 0.7555, 0.2253], ["O", 0.6735, 0.1604, 0.9829], ["O", 0.4433, 0.2912, 0.0476], ["O", 0.0603, 0.2937, 0.6217], ["O", 0.0841, 0.5439, 0.5959], ["O", 0.6188, 0.9834, 0.553], ["O", 0.651, 0.4713, 0.3756], ["Al", 0.3979, 0.1928, 0.4591], ["Al", 0.4357, 0.4468, 0.5867], ["O", 0.6559, 0.9156, 0.0869], ["Al", 0.9453, 0.2403, 0.7098], ["Al", 0.6942, 0.5439, 0.2365], ["Al", 0.0325, 0.8521, 0.7992], ["La", 0.9245, 0.6722, 0.5676], ["Al", 0.1057, 0.1882, 0.3907], ["O", 0.1545, 0.5698, 0.2848], ["La", 0.2135, 0.1193, 0.6653], ["O", 0.6732, 0.6897, 0.9259], ["Al", 0.2437, 0.6095, 0.1583], ["Al", 0.9149, 0.3978, 0.3363], ["O", 0.074, 0.3518, 0.3912], ["O", 0.0934, 0.1661, 0.2404], ["O", 0.5389, 0.7653, 0.4738], ["Al", 0.7051, 0.2408, 0.6033], ["Al", 0.9518, 0.0804, 0.9007], ["O", 0.9376, 0.1766, 0.0158], ["Al", 0.2265, 0.6542, 0.8863], ["O", 0.6878, 0.1374, 0.2153], ["N", 0.8977, 0.4736, 0.4735], ["O", 0.607, 0.9298, 0.3231], ["Al", 0.606, 0.5551, 0.9518], ["O", 0.8828, 0.2494, 0.351], ["Al", 0.8134, 0.673, 0.8508], ["O", 0.5206, 0.3431, 0.2349], ["O", 0.0129, 0.8966, 0.6488], ["O", 0.9879, 0.6842, 0.1747], ["Al", 0.3089, 0.8748, 0.1653], ["Al", 0.7825, 0.4373, 0.7598], ["Al", 0.0336, 0.4142, 0.5339], ["Al", 0.1909, 0.9903, 0.9435], ["Al", 0.6437, 0.0888, 0.3571], ["Al", 0.4705, 0.2143, 0.7262], ["N", 0.0355, 0.8066, 0.4099], ["O", 0.4906, 0.1446, 0.3466], ["Al", 0.0151, 0.5792, 0.0593], ["Al", 0.2803, 0.8206, 0.734], ["Al", 0.0879, 0.7153, 0.2879], ["O", 0.8986, 0.6314, 0.9718], ["O", 0.5134, 0.565, 0.6249], ["O", 0.2711, 0.9929, 0.2471], ["O", 0.4521, 0.8139, 0.1573], ["O", 0.8959, 0.9139, 0.2251], ["O", 0.7116, 0.3937, 0.6227], ["O", 0.2576, 0.7274, 0.6069], ["N", 0.8879, 0.3375, 0.821], ["O", 0.2133, 0.9529, 0.7933], ["O", 0.5933, 0.9821, 0.8079], ["O", 0.3093, 0.2385, 0.2275], ["O", 0.7279, 0.6298, 0.5315], ["O", 0.3002, 0.491, 0.5358], ["La", 0.8081, 0.9489, 0.6642], ["Al", 0.2239, 0.1211, 0.1759], ["O", 0.2242, 0.9627, 0.5375], ["La", 0.7964, 0.3483, 0.0176], ["Al", 0.9012, 0.9057, 0.3759], ["La", 0.8366, 0.7889, 0.0865], ["O", 0.2457, 0.206, 0.455], ["O", 0.8018, 0.836, 0.4733], ["La", 0.9037, 0.1108, 0.2023], ["La", 0.2702, 0.412, 0.3404], ["O", 0.4159, 0.1487, 0.6015], ["O", 0.2791, 0.3369, 0.8957], ["O", 0.4588, 0.5088, 0.9464], ["O", 0.0331, 0.9494, 0.9285], ["O", 0.4049, 0.8859, 0.6655], ["O", 0.266, 0.5432, 0.7787], ["O", 0.8183, 0.0494, 0.8387], ["O", 0.4752, 0.0769, 0.1056], ["O", 0.8239, 0.4609, 0.2267], ["Al", 0.6248, 0.0702, 0.0952], ["Al", 0.5489, 0.9183, 0.6748], ["O", 0.456, 0.3442, 0.4683], ["O", 0.0396, 0.1466, 0.7945], ["La", 0.345, 0.8324, 0.4613], ["N", 0.8402, 0.1654, 0.6148], ["Al", 0.5939, 0.8317, 0.2061], ["O", 0.6403, 0.7941, 0.6823], ["Al", 0.0802, 0.928, 0.509], ["Al", 0.3676, 0.4439, 0.8388], ["Al", 0.579, 0.3347, 0.373], ["Al", 0.3443, 0.2111, 0.9608], ["N", 0.2136, 0.1316, 0.0139], ["O", 0.6842, 0.7024, 0.2204], ["O", 0.2829, 0.8951, 0.0179], ["O", 0.1339, 0.741, 0.7995], ["Al", 0.454, 0.2064, 0.1904], ["La", 0.4764, 0.8666, 0.9476], ["O", 0.9849, 0.4282, 0.0643], ["Al", 0.5985, 0.6796, 0.59], ["Al", 0.2248, 0.581, 0.6326], ["O", 0.6616, 0.2287, 0.4532]]}, "structure_after_r2scan": {"lattice_angstrom": [[11.823, 0.19, -0.275], [0.19, 11.523, 0.069], [-0.275, 0.069, 11.314]], "sites_fractional": [["Al", 0.7482, 0.481, 0.4985], ["N", 0.0589, 0.0989, 0.494], ["Al", 0.9098, 0.1492, 0.4765], ["O", 0.4384, 0.3601, 0.7285], ["O", 0.8787, 0.7922, 0.7887], ["O", 0.8228, 0.5731, 0.7295], ["O", 0.6316, 0.1961, 0.7337], ["Al", 0.6448, 0.842, 0.4592], ["O", 0.613, 0.4946, 0.1016], ["Al", 0.6824, 0.0953, 0.8529], ["O", 0.6831, 0.4426, 0.8763], ["La", 0.092, 0.3178, 0.9442], ["O", 0.3658, 0.5232, 0.1808], ["N", 0.1732, 0.6146, 0.0148], ["Al", 0.4671, 0.4356, 0.1051], ["O", 0.348, 0.7618, 0.8448], ["O", 0.4288, 0.1359, 0.8596], ["O", 0.8483, 0.0238, 0.4186], ["O", 0.2319, 0.7619, 0.2363], ["O", 0.6826, 0.1419, 0.9978], ["O", 0.425, 0.2983, 0.0526], ["O", 0.0617, 0.3147, 0.6381], ["O", 0.0901, 0.5581, 0.5839], ["O", 0.6158, 0.9906, 0.5269], ["O", 0.6575, 0.4569, 0.3703], ["Al", 0.4029, 0.1975, 0.4717], ["Al", 0.4413, 0.4442, 0.5959], ["O", 0.6361, 0.9073, 0.0829], ["Al", 0.949, 0.2518, 0.7124], ["Al", 0.6905, 0.5351, 0.2347], ["Al", 0.0187, 0.8464, 0.7928], ["La", 0.915, 0.6722, 0.5705], ["Al", 0.1178, 0.2003, 0.3908], ["O", 0.1611, 0.5758, 0.2828], ["La", 0.2037, 0.1337, 0.6596], ["O", 0.6795, 0.6747, 0.9199], ["Al", 0.2481, 0.62, 0.1586], ["Al", 0.9172, 0.3979, 0.3361], ["O", 0.0748, 0.3596, 0.3897], ["O", 0.088, 0.1535, 0.2455], ["O", 0.5231, 0.7513, 0.4566], ["Al", 0.7089, 0.2371, 0.6061], ["Al", 0.9522, 0.0835, 0.8982], ["O", 0.941, 0.1738, 0.0202], ["Al", 0.2322, 0.6712, 0.8797], ["O", 0.6807, 0.1156, 0.2398], ["N", 0.898, 0.4752, 0.4746], ["O", 0.6087, 0.9165, 0.3232], ["Al", 0.6013, 0.5478, 0.9456], ["O", 0.8874, 0.249, 0.3528], ["Al", 0.8115, 0.6678, 0.8448], ["O", 0.5108, 0.3389, 0.2414], ["O", 0.9969, 0.9023, 0.6436], ["O", 0.9894, 0.6892, 0.1741], ["Al", 0.3035, 0.8753, 0.1675], ["Al", 0.7763, 0.4343, 0.7595], ["Al", 0.0393, 0.4254, 0.534], ["Al", 0.1833, 0.9956, 0.9376], ["Al", 0.6198, 0.0724, 0.3768], ["Al", 0.4796, 0.2089, 0.7393], ["N", 0.0341, 0.8191, 0.4062], ["O", 0.477, 0.1387, 0.3539], ["Al", 0.0254, 0.5884, 0.0571], ["Al", 0.2778, 0.8412, 0.7106], ["Al", 0.0903, 0.7214, 0.2888], ["O", 0.9033, 0.6325, 0.9669], ["O", 0.517, 0.5608, 0.6368], ["O", 0.2745, 0.9925, 0.2561], ["O", 0.4403, 0.8142, 0.1577], ["O", 0.874, 0.91, 0.2142], ["O", 0.7122, 0.3897, 0.6188], ["O", 0.2738, 0.7238, 0.5959], ["N", 0.8886, 0.3408, 0.8273], ["O", 0.2457, 0.9754, 0.8001], ["O", 0.6051, 0.9773, 0.7955], ["O", 0.2968, 0.2403, 0.2278], ["O", 0.716, 0.6233, 0.522], ["O", 0.305, 0.4853, 0.5414], ["La", 0.806, 0.9597, 0.6478], ["Al", 0.2173, 0.1199, 0.1798], ["O", 0.2153, 0.9371, 0.5743], ["La", 0.8134, 0.3551, 0.0181], ["Al", 0.8901, 0.8843, 0.3666], ["La", 0.8132, 0.7695, 0.0906], ["O", 0.2561, 0.2222, 0.4582], ["O", 0.7948, 0.8176, 0.4587], ["La", 0.8866, 0.1072, 0.204], ["La", 0.2747, 0.4178, 0.3406], ["O", 0.419, 0.1438, 0.6144], ["O", 0.275, 0.3238, 0.8743], ["O", 0.4567, 0.5041, 0.9446], ["O", 0.0362, 0.9501, 0.9117], ["O", 0.4154, 0.8884, 0.6565], ["O", 0.2671, 0.5497, 0.7799], ["O", 0.8223, 0.0449, 0.837], ["O", 0.471, 0.0832, 0.1096], ["O", 0.8251, 0.4629, 0.221], ["Al", 0.618, 0.0619, 0.1082], ["Al", 0.5516, 0.9281, 0.6588], ["O", 0.4657, 0.3435, 0.4775], ["O", 0.041, 0.1529, 0.7997], ["La", 0.34, 0.8386, 0.4502], ["N", 0.8486, 0.1724, 0.6175], ["Al", 0.5808, 0.8237, 0.2026], ["O", 0.6443, 0.8041, 0.6361], ["Al", 0.0755, 0.9374, 0.5144], ["Al", 0.3618, 0.439, 0.8394], ["Al", 0.5801, 0.3285, 0.3784], ["Al", 0.3443, 0.2068, 0.9623], ["N", 0.215, 0.1332, 0.0138], ["O", 0.6734, 0.692, 0.2192], ["O", 0.2614, 0.8925, 0.0218], ["O", 0.1379, 0.7578, 0.7825], ["Al", 0.44, 0.2084, 0.1959], ["La", 0.4434, 0.9111, 0.9298], ["O", 0.0011, 0.4357, 0.0686], ["Al", 0.5892, 0.6703, 0.5802], ["Al", 0.2304, 0.5855, 0.6274], ["O", 0.6569, 0.2145, 0.458]]}, "run_times": ["r²SCAN and HSE06 on the channel's crystal in our DFT code (4 atoms): 11 s on 16 vCPUs (Intel Xeon).", "melt, quench and vibrations of the glass with PET-MAD, 6 runs (119 atoms): 2,115 to 2,986 s each on 4 vCPUs (AMD EPYC).", "r²SCAN relaxation of the glass in our DFT code, 6 runs (119 atoms): 198 to 490 s each on 16 vCPUs (AMD EPYC, Intel Xeon).", "levels of the glass in our DFT code, once with HSE06 and twice with dielectric-dependent PBE0, 6 runs (119 atoms): 225 to 954 s each on 16 vCPUs (AMD EPYC, Intel Xeon).", "melt and quench of the insulator on the channel with PET-MAD, 10 runs (298 atoms): 746 to 1,863 s each on 16 vCPUs (AMD EPYC, Intel Xeon).", "r²SCAN relaxation of the stack in our DFT code, 10 runs (388 atoms): 363 to 1,277 s each on 16 vCPUs (AMD EPYC, Intel Xeon)."]}